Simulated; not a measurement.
{"formula": "HfNiCu4", "space_group": "F-43m", "property": "relaxed structure and formation energy", "method": {"name": "r²SCAN", "program": "dft", "known_error": "On alloys and other crystals with few anions or none in our tests, it missed measured formation enthalpies by 0.05 eV per atom and volumes by 1.5% on average. Its competing phases and elements may have used any of our builds. Put on one zero, their energies agreed within 0.13 meV per atom in nine of ten, but about one magnetic run in fifty ended in another state."}, "notes": ["A learned potential took the relaxation's first steps, and DFT finished it. No distortion of lower symmetry was looked for, except any that an order of spins or orbitals brings, so the crystal may be unstable against one.", "The values with spin–orbit coupling rest on a further run, with no atom moved. All the others leave it out.", "The hull is built from a list of measured and predicted phases of these elements, in the same method. Most of those were relaxed by a learned potential and then loosely by DFT, which in a few left the potential's cell as it was.", "In our tests the cohesive energies of 22 transition metals missed by 0.4 eV per atom on average, and a compound carries its elements' errors in proportion.", "The states at the Fermi level are averaged over about 0.1 eV.", "The formation energy is relative to hcp Hf, ferromagnetic fcc Ni and fcc Cu.", "Our list of phases has no other structure of this formula, so none was compared."], "structure": {"cell": {"a": 6.745}, "sites": [["Hf", "4a", 0, 0, 0], ["Ni", "4c", 0.25, 0.25, 0.25], ["Cu", "16e", 0.6242, 0.6242, 0.6242]], "relaxed_in": "r²SCAN", "before_relaxation": {"source": "a calculated one from the Alexandria database", "space_group": "F-43m", "cell": {"a": 6.815}, "sites": [["Hf", "4a", 0, 0, 0], ["Ni", "4c", 0.25, 0.25, 0.25], ["Cu", "16e", 0.6243, 0.6243, 0.6243]]}}, "values": {"formation_energy_eV_per_atom": -0.158, "energy_above_hull_meV_per_atom": 42, "cohesive_energy_eV_per_atom": 4.59, "band_gap_eV": 0.0, "states_at_fermi_level_per_eV_per_atom": 0.36, "unenhanced_sommerfeld_coefficient_mJ_per_K2_per_mol_of_atoms": 0.84, "density_g_per_cm3": 10.64, "volume_Å3_per_atom": 12.78, "magnetic_order": "none", "formation_energy_with_spin_orbit_eV_per_atom": -0.159, "band_gap_with_spin_orbit_eV": 0.0, "states_at_fermi_level_with_spin_orbit_per_eV_per_atom": 0.35, "dimensions_of_bonding": 3, "is_polar": false, "nearest_neighbours_Å": {"Cu–Cu": 2.37, "Ni–Cu": 2.79, "Hf–Cu": 2.8}, "neighbours": {"Hf": "12 Cu at 2.80 Å and 4 Ni at 2.92 Å", "Ni": "12 Cu at 2.79 Å and 4 Hf at 2.92 Å", "Cu": "6 Cu (3 at 2.37 and 3 at 2.40 Å), 3 Ni at 2.79 Å and 3 Hf at 2.80 Å [icosahedron]"}, "lowest_mixture_of_other_formulas": [{"formula": "HfCu5", "space_group": "F-43m", "share_of_atoms": 0.667, "formation_energy_eV_per_atom": -0.133, "structure_is_by_analogy": true}, {"formula": "HfNi3", "space_group": "R-3m", "share_of_atoms": 0.222, "formation_energy_eV_per_atom": -0.498, "structure_is_from": "the Materials Project"}, {"formula": "Cu", "share_of_atoms": 0.111}], "energy_above_that_mixture_meV_per_atom": 42}, "notes_on_the_results": {"notes": ["No lower state came from starting with parallel or opposed spins."]}, "run_times": {"relaxation_and_ground_state": ["The learned potential PET-OMat, first guess at the structure, which DFT may not use (6 atoms): 7 s on 4 vCPUs (AMD EPYC).", "r²SCAN single point, 9 runs: from 6 s (6 atoms, 432 k-points, light settings) to 40 s (12 atoms, 216 k-points, spin-polarised, light settings) on 4 vCPUs (AMD EPYC), summing to 2.4 min.", "r²SCAN relaxation (6 atoms, 8×8×8 k-mesh, 5 steps): 16 s on 4 vCPUs (AMD EPYC).", "r²SCAN single point with band energies (6 atoms, 8×8×8 k-mesh, bands at 108 k-points): 12 s on 4 vCPUs (AMD EPYC).", "r²SCAN single point with density of states (6 atoms, 6×6×6 k-mesh, 12×12×12 k-mesh for the density of states): 13 s on 4 vCPUs (AMD EPYC).", "r²SCAN+SOC single point with density of states (6 atoms, 6×6×6 k-mesh, 12×12×12 k-mesh for the density of states): 12 s on 16 vCPUs (AMD EPYC).", "Together these used 16 vCPU-minutes."]}}